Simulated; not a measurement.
{"formula": "Cd2SnSiAs4", "space_group": "I-4", "property": "doping limits", "method": {"name": "r²SCAN+rVV10 supercells of the charged native defects, at one k-point, corrected for their size, and set against HSE06's band edges", "program": "VASP 6.6.1, with our DFT code for the band edges and the permittivity, and pydefect 0.10.1 for the correction", "known_error": "Where two crystals' limits differed by 0.75 eV or more, the one with the lower value had reached the higher measured carrier density in 26 of 26 p-type pairs, mostly against three oxides, and 36 of 47 n-type ones, and in wide gaps the limits can be too hopeful by 0.7 eV or more."}, "notes": ["A limit is the Fermi level at which the first of these native defects costs nothing, and says nothing of whether a dopant dissolves or is shallow."], "caution": "Some of these results are doubtful; see the notes after them.", "structure": {"cell": {"a": 6, "c": 11.447}, "sites": [["Cd", "2a", 0, 0, 0], ["Cd", "2c", 0, 0.5, 0.25], ["Sn", "2b", 0, 0, 0.5], ["Si", "2d", 0, 0.5, 0.75], ["As", "8g", 0.2279, 0.2697, 0.6333]], "relaxed_in": "r²SCAN+rVV10", "starting_structure": "a calculated one, made by putting other elements into a structure from the Materials Project or the Crystallography Open Database and relaxing it with the learned potential PET-OMat"}, "values": {"host_band_gap_eV": 0.91, "p_type_limit_above_valence_band_eV": 0.01, "n_type_limit_below_conduction_band_eV": -0.31, "growth_for_these_limits": "the best for each doping"}, "ground_state": {"method": "r²SCAN+rVV10", "program": "our DFT code", "energy_above_hull_meV_per_atom": 2, "magnetic_order": "none"}, "notes_on_the_results": {"notes": ["The limits are from vacancies of Cd, Sn, Si and As; the vacancy of a whole SiAs₄ ion; interstitial Cd, Sn, Si and As; the antisites As on Cd, As on Si, As on Sn, Cd on As, Si on Cd, Sn on Cd, Cd on Si, Cd on Sn, Si on As, Sn on As and Sn on Si. Net charges are in brackets, with any spin. With its electrons paired, each is taken at its usual charges, or, if it has none, at growing charges of both signs, up to one that is too great for it, and beyond 4 only as far as its ions' full charges lead. Unpaired electrons are tried where one of those states has a level for them. A listed state needn't be the defect's stable one anywhere in the gap, and at a high charge may include carriers that the host traps beside it. No molecular ion was calculated as an interstitial. The supercell has 48 atoms, and its images lie 11.1 Å apart. There, at one mean-value k-point, away from Γ, VASP relaxed 89 defect structures with PBEsol, and then, with r²SCAN+rVV10, each defect's best at each charge that it held. A relaxation stops, often at its first step in the second functional, once it is predicted to gain under 4 meV more in the first or 8 meV in the second, and that gain is counted. One that runs out of steps may have up to 50 meV left. The size correction (after Kumagai and Oba) uses a static permittivity of 15.1 to 15.3 by axis.", "Aligned by the mean electrostatic potential, HSE06's valence-band top lies 0.16 eV below r²SCAN+rVV10's, and its conduction-band bottom 0.18 eV above r²SCAN+rVV10's, whose gap is 0.57 eV with the supercell's settings. These values leave out spin–orbit coupling, which narrows the ground state's gap by 0.07 eV. The chemical potentials are bounded by the crystal's competing phases, calculated in our DFT code with r²SCAN+rVV10 at 0 K. Any lower form of its own formula is ignored. These energies put the crystal 2 meV per atom above its competing phases of other formulas, which is within the functional's error, so it is taken as level with them, which narrows the chemical potentials' range or fixes them.", "p-type limit: 0.01 eV, counted from the valence-band top into the gap. With the Fermi level there, Sn on Cd (2+) costs nothing. By HSE06's edges that is too near the edge to tell whether p-type doping is hindered. This is with chemical potentials, counted from the elements at 0 K, of −0.19 eV for Cd, −0.33 eV for Sn, −0.36 eV for Si and −0.10 eV for As, in equilibrium with solid CdSiAs₂ from the Materials Project, solid CdSnAs₂ from the Materials Project, solid CdAs₂ from the Materials Project and solid CdAs from the Materials Project.", "In that growth, with the Fermi level at the valence-band top, the formation energies, in the order in which the donors would pin it, are −0.02 eV for Sn on Cd (2+), 0.42 eV for Si on Cd (2+), 0.34 eV for As on Si (+), 0.39 eV for As on Sn (+), 0.91 eV for interstitial Cd (2+), 1.40 eV for As on Cd (3+), 1.98 eV for Cd on As (3+), 1.34 eV for As on Cd (2+, spin 1/2), 2.90 eV for interstitial Si (4+), 2.26 eV for the As vacancy (3+), 2.30 eV for interstitial As (3+), 3.20 eV for interstitial Sn (4+), 1.61 eV for Cd on As (2+, spin 1/2), 2.51 eV for interstitial Si (3+, spin 1/2), 2.63 eV for interstitial Sn (3+, spin 1/2), 0.90 eV for Sn on Cd (+, spin 1/2), 8.60 eV for the SiAs₄ vacancy (8+), 2.15 eV for interstitial Sn (2+), 7.60 eV for the SiAs₄ vacancy (7+, spin 1/2), 2.21 eV for interstitial As (2+, spin 1/2), 2.26 eV for interstitial Si (2+), 1.18 eV for As on Cd (+), 1.28 eV for Si on Cd (+, spin 1/2), 1.43 eV for Cd on As (+), 1.57 eV for the As vacancy (+), 1.69 eV for interstitial Cd (+, spin 1/2), 2.02 eV for interstitial As (+), 3.01 eV for interstitial Sn (+, spin 1/2) and 3.09 eV for interstitial Si (+, spin 1/2). Where a defect costs more at a greater charge, by these energies it never takes that charge with the Fermi level in the gap. Sn on Cd (2+) has 4 As at 2.64 Å, where Cd had 4 As at 2.63 Å.", "n-type limit: −0.31 eV, counted from the conduction-band bottom into the gap, and so inside the band. Only with the Fermi level there would the Cd vacancy (2−) and Cd on Sn (2−) cost nothing. This is with chemical potentials, counted from the elements at 0 K, of −0.43 eV for Cd, −0.09 eV for Sn, −0.12 eV for Si and −0.10 eV for As, in equilibrium with solid CdSiAs₂ from the Materials Project, solid CdSnAs₂ from the Materials Project and solid SiAs (structure by analogy). The limit depends on how stable solid SiAs really is, for which only a predicted structure was used.", "In that growth, with the Fermi level at the conduction-band bottom, the formation energies, in the order in which the acceptors would pin it, are 0.62 eV for the Cd vacancy (2−), 0.62 eV for Cd on Sn (2−), 0.97 eV for Cd on Si (2−), 2.61 eV for the Si vacancy (4−), 2.72 eV for the Sn vacancy (4−), 2.30 eV for the Si vacancy (3−, spin 1/2), 2.50 eV for the Sn vacancy (3−, spin 1/2), 2.81 eV for the As vacancy (3−), 3.75 eV for the As vacancy (4−, spin 1/2), 1.02 eV for Si on As (−), 2.29 eV for the As vacancy (2−, spin 1/2), 1.16 eV for Cd on Sn (−, spin 1/2), 1.21 eV for Sn on As (−), 1.39 eV for Cd on Si (−, spin 1/2), 4.39 eV for Cd on As (3−), 4.50 eV for interstitial As (3−), 3.31 eV for Cd on As (2−, spin 1/2), 3.73 eV for interstitial As (2−, spin 1/2), 1.96 eV for the As vacancy (−), 2.43 eV for Cd on As (−) and 2.56 eV for interstitial As (−). Where a defect costs more at a greater charge, by these energies it never takes that charge with the Fermi level in the gap. For a lower form of interstitial As (3−) there is only a rough estimate from PBEsol, by which it would pin the Fermi level later. Around the Cd vacancy (2−), its 4 nearest As (at first 2.66 Å away) move about 0.3 Å inwards.", "The As vacancy (2+), Cd on As (5+) and Cd on As (4+) are left out, since each doesn't hold that charge here, and takes electrons from the valence band or from distant atoms. Sn on Si (2−) and Sn on Si (−) are left out, since each doesn't hold that charge here, and gives electrons to the conduction band or to distant atoms. Whether a defect holds a charge was tested only in PBEsol or r²SCAN, so a state that is left out might be held with the Fermi level between r²SCAN's band edge and HSE06's. Both limits lie beyond r²SCAN's own band edges, so such a state could pin the Fermi level sooner. A hole or an electron in a wide orbital that is made of a band's own states is taken to move with that band's edge from r²SCAN to HSE06. The formation energies above include that change, which is 0.16 eV for the SiAs₄ vacancy (7+, spin 1/2), 0.32 eV for interstitial Si (4+), 0.16 eV for interstitial Si (3+, spin 1/2), 0.32 eV for interstitial Sn (4+), 0.16 eV for interstitial Sn (3+, spin 1/2), 0.16 eV for As on Cd (2+, spin 1/2), 0.32 eV for Cd on As (3+), 0.16 eV for Cd on As (2+, spin 1/2), 0.36 eV for Cd on As (3−), 0.18 eV for Cd on As (2−, spin 1/2), 0.16 eV for Cd on Si (−, spin 1/2) and 0.16 eV for Cd on Sn (−, spin 1/2).", "The remaining notes are on the crystal's structure and ground state.", "At its size, the gap in r²SCAN+rVV10 is typically 20 to 40% too narrow, by our tests, and can be under half the real one."]}, "run_times": {"this_property": ["Our DFT code, r²SCAN single point, 2 runs (8 atoms): 10 s (4×4×4 k-mesh) and 17 s (200 k-points) on 4 vCPUs (AMD EPYC).", "Our DFT code, r²SCAN single point with band energies, 3 runs (8 atoms, 5×5×5 k-mesh): from 9 s (bands at 4 k-points) to 34 s (bands at 97 k-points) on 4 vCPUs (AMD EPYC), summing to 54 s.", "Our DFT code, HSE06 single point with band energies (8 atoms, 75 k-points, bands at 3 k-points): 76 s on 16 vCPUs (AMD EPYC).", "Our DFT code, r²SCAN DFPT Γ-point phonons, permittivity and Born charges with their ground state (8 atoms, 200 k-points, further k-points of its own for the field's response): 2.5 min on 16 vCPUs (AMD EPYC).", "pydefect, finite-size charge corrections, 140 runs: 2 to 5 s each on 4 vCPUs, summing to 5.7 min.", "Its runs, timed or not, include those on the perfect crystal, and any on an element, but not those behind its hull of competing phases."]}}